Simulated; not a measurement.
{"formula": "AgIn7", "space_group": "Fm-3m", "property": "relaxed structure and formation energy", "method": {"name": "r²SCAN", "program": "dft", "known_error": "On alloys and other crystals with few anions or none in our tests, it missed measured formation enthalpies by 0.05 eV per atom and volumes by 1.5% on average. Its competing phases and elements may have used any of our builds. Put on one zero, their energies agreed within 0.13 meV per atom in nine of ten, but about one magnetic run in fifty ended in another state."}, "notes": ["A learned potential took the relaxation's first steps, and DFT finished it. No distortion of lower symmetry was looked for, except any that an order of spins or orbitals brings, so the crystal may be unstable against one.", "The hull is built from a list of measured and predicted phases of these elements, in the same method. Most of those were relaxed by a learned potential and then loosely by DFT, which in a few left the potential's cell as it was.", "In our tests the cohesive energies of 22 transition metals missed by 0.4 eV per atom on average, and a compound carries its elements' errors in proportion.", "The states at the Fermi level are averaged over about 0.1 eV.", "A label such as In1 counts that element's sites, in the structure's order.", "The formation energy is relative to fcc Ag and tetragonal In.", "Our list of phases has no other structure of this formula, so none was compared."], "structure": {"cell": {"a": 9.278}, "sites": [["Ag", "4a", 0, 0, 0], ["In", "4b", 0.5, 0.5, 0.5], ["In", "24d", 0, 0.25, 0.25]], "relaxed_in": "r²SCAN", "before_relaxation": {"source": "a calculated one from the Alexandria database", "space_group": "Fm-3m", "cell": {"a": 9.354}, "sites": [["Ag", "4a", 0, 0, 0], ["In", "4b", 0.5, 0.5, 0.5], ["In", "24d", 0, 0.25, 0.25]]}}, "values": {"formation_energy_eV_per_atom": 0.032, "energy_above_hull_meV_per_atom": 69, "cohesive_energy_eV_per_atom": 2.43, "band_gap_eV": 0.0, "states_at_fermi_level_per_eV_per_atom": 0.39, "unenhanced_sommerfeld_coefficient_mJ_per_K2_per_mol_of_atoms": 0.92, "density_g_per_cm3": 7.58, "volume_Å3_per_atom": 24.96, "magnetic_order": "none", "dimensions_of_bonding": 3, "is_polar": false, "nearest_neighbours_Å": {"Ag–In": 3.28, "In–In": 3.28}, "neighbours": {"Ag": "12 In at 3.28 Å [cuboctahedron]", "In1": "12 In at 3.28 Å [cuboctahedron]", "In2": "2 Ag at 3.28 Å and 10 In at 3.28 Å [cuboctahedron]"}, "lowest_mixture_of_other_formulas": [{"formula": "In", "space_group": "Cmce", "share_of_atoms": 0.625, "formation_energy_eV_per_atom": -0.019, "lies_below_the_elements_reference": true, "structure_is_by_analogy": true}, {"formula": "AgIn2", "space_group": "Fm-3m", "share_of_atoms": 0.375, "formation_energy_eV_per_atom": -0.066, "structure_is_by_analogy": true}], "energy_above_that_mixture_meV_per_atom": 69}, "notes_on_the_results": {"notes": ["The AgIn₂ in the mixture lies 19 meV per atom below a measured form, which is in space group I4/mcm (COD 1509415).", "The relaxed crystal is itself among the listed phases, one from Alexandria.", "No moments survive from a start with parallel spins."]}, "run_times": {"relaxation_and_ground_state": ["The learned potential PET-MAD, first guess at the structure, which DFT may not use (8 atoms): 11 s on 4 vCPUs (AMD EPYC).", "r²SCAN single point, 4 runs (8 atoms): from 6 s (6×6×6 k-mesh, light settings) to 10 s (6×6×6 k-mesh, spin-polarised, light settings) on 4 vCPUs (AMD EPYC), summing to 35 s.", "r²SCAN relaxation (8 atoms, 6×6×6 k-mesh, 4 steps): 13 s on 4 vCPUs (AMD EPYC).", "r²SCAN single point with band energies (8 atoms, 6×6×6 k-mesh, bands at 45 k-points): 11 s on 4 vCPUs (AMD EPYC).", "Together these used 4.7 vCPU-minutes."]}}